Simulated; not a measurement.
{"formula": "InGa7N8", "space_group": "Cm", "property": "Seebeck coefficient against doping and temperature", "of": {"carriers": "holes"}, "method": {"name": "Boltzmann equation at a constant relaxation time, on r²SCAN's bands with spin–orbit coupling", "program": "The DFT code and BoltzTraP2 26.3.1"}, "notes": ["BoltzTraP2 interpolated the bands from 212 k-points that symmetry leaves distinct, and misses further points near the edges by about 1 meV.", "Each mass is that of one parabolic band with as many holes and the same conductivity or Seebeck coefficient.", "The values without an axis are for grains of all orientations side by side. In so low a symmetry the axes are the conductivity's principal ones, which are found anew at each doping and temperature.", "While one sign of carrier conducts, the coefficient depends on how the relaxation time changes with energy, and not on its length. The second set of values has scattering in proportion to the density of states, which in doped crystals missed measurements by more, nearly always falling short, and sometimes had the wrong sign.", "Doping only moves the Fermi level in the static crystal's bands, which is crude at 10²¹ per cm³. Phonon drag and polarons are left out, and whether the crystal can be so doped or so heated isn't calculated.", "The remaining notes are on the crystal's structure and ground state.", "The gap in r²SCAN is typically 20 to 30% too narrow, by our tests."], "caution": "Some of these results are doubtful; see the notes after them.", "structure": {"cell": {"a": 10.509, "b": 6.455, "c": 7.669, "beta": 133.15}, "sites": [["In", "2a", 0, 0, 0], ["Ga", "2a", 0.0865, 0, 0.6668], ["Ga", "2a", 0.501, 0, 0.0054], ["Ga", "2a", 0.578, 0, 0.6665], ["Ga", "4b", 0.2498, 0.2524, 0.5026], ["Ga", "4b", 0.3363, 0.2496, 0.1729], ["N", "2a", 0.2018, 0, 0.0009], ["N", "2a", 0.2747, 0, 0.6686], ["N", "2a", 0.69, 0, 0.0039], ["N", "2a", 0.7544, 0, 0.6489], ["N", "4b", 0.0246, 0.2636, 0.1807], ["N", "4b", 0.4376, 0.2522, 0.5038]], "relaxed_in": "r²SCAN", "starting_structure": "an ordered model of a disordered alloy, made by putting other elements into a structure from the Materials Project or the Crystallography Open Database and relaxing it with the learned potential PET-OMat"}, "values": {"net_doping_per_cm3": [1e+18, 1e+19, 1e+20, 1e+21], "seebeck_coefficient_microvolt_per_K": {"300 K": [618, 421, 231, 86], "600 K": [719, 521, 326, 148], "900 K": [773, 575, 378, 190]}, "seebeck_coefficient_with_scattering_by_density_of_states_microvolt_per_K": {"300 K": [554, 358, 175, 58], "600 K": [660, 462, 269, 108], "900 K": [718, 520, 324, 146]}, "seebeck_coefficient_by_axis_microvolt_per_K": {"best conducting": {"300 K": [612, 415, 226, 84], "600 K": [716, 518, 322, 148], "900 K": [773, 574, 378, 191]}, "second": {"300 K": [616, 419, 228, 84], "600 K": [716, 518, 322, 146], "900 K": [771, 573, 376, 188]}, "third": {"300 K": [629, 432, 241, 90], "600 K": [728, 530, 333, 151], "900 K": [777, 579, 381, 190]}}, "conductivity_over_relaxation_time_1e18_per_ohm_m_s": {"300 K": [0.017, 0.17, 1.7, 17], "600 K": [0.017, 0.17, 1.7, 17], "900 K": [0.017, 0.17, 1.7, 17]}, "conductivity_over_relaxation_time_by_axis_1e18_per_ohm_m_s": {"best conducting": {"300 K": [0.019, 0.19, 1.9, 18], "600 K": [0.019, 0.19, 1.9, 18], "900 K": [0.019, 0.19, 1.9, 18]}, "second": {"300 K": [0.018, 0.18, 1.8, 18], "600 K": [0.018, 0.18, 1.8, 18], "900 K": [0.018, 0.18, 1.8, 18]}, "third": {"300 K": [0.013, 0.14, 1.4, 15], "600 K": [0.015, 0.15, 1.5, 16], "900 K": [0.015, 0.15, 1.5, 15]}}, "fermi_level_below_the_valence_band_top_eV": {"300 K": [-0.12, -0.05, 0.01, 0.13], "600 K": [-0.29, -0.17, -0.05, 0.12], "900 K": [-0.49, -0.31, -0.13, 0.09]}, "conductivity_mass_in_electron_masses": {"300 K": [1.6, 1.6, 1.7, 1.6], "600 K": [1.6, 1.6, 1.6, 1.6], "900 K": [1.6, 1.6, 1.6, 1.6]}, "seebeck_mass_in_electron_masses": {"300 K": [2.6, 2.6, 2.7, 3.0], "600 K": [2.9, 2.9, 2.9, 3.0], "900 K": [2.9, 2.9, 2.9, 2.9]}, "highest_power_factor_over_relaxation_time_1e10_W_per_m_K2_s": {"300 K": 13, "600 K": 38, "900 K": 62}, "doping_at_that_power_factor_per_cm3": {"300 K": 7e+20, "600 K": 1e+21, "900 K": 1e+21}, "seebeck_coefficient_at_that_power_factor_microvolt_per_K": {"300 K": 104, "600 K": 148, "900 K": 190}, "gap_of_these_bands_eV": 1.87}, "ground_state": {"method": "r²SCAN", "program": "dft", "energy_above_hull_meV_per_atom": 30, "magnetic_order": "none"}, "notes_on_the_results": {"notes": ["The bands have a gap of 1.87 eV, against a gap of 1.87 eV without spin–orbit coupling.", "Within 0.3 eV of their top, the valence bands have maxima at Γ (one valley, shared by 2 bands) and at Γ (one valley, 0.07 eV lower).", "The highest power factor is sought among the dopings of 10¹⁷ to 10²¹ per cm³ that give the coefficient the carriers' own sign, and leave the Fermi level within 0.5 eV of the gap. At 600 and 900 K it is still rising at one of those limits."], "on_the_method": {"known_error": "In our only tests with gaps over 1 eV in r²SCAN, on three oxides and TiCoSb, whose gaps reach 2.2 eV, it fell short of all 14 measured coefficients, typically by a third."}}, "run_times": {"this_property": ["r²SCAN+SOC single point with band energies, 4 runs (16 atoms, 45 k-points): from 15 s (bands at 26 k-points) to 45 s (bands at 97 k-points) on 16 vCPUs (AMD EPYC), summing to 2.0 min.", "BoltzTraP2, band interpolation and Boltzmann transport (16 atoms, 14 bands, 212 irreducible k-points): 24 s on 4 vCPUs (AMD EPYC).", "BoltzTraP2, band interpolation and search for valleys (16 atoms, 14 bands, 212 irreducible k-points): 18 s on 4 vCPUs (AMD EPYC).", "Together these used 35 vCPU-minutes."]}}